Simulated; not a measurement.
{"formula": "Hf4ZrN6", "space_group": "Cmcm", "property": "Bader charges", "method": {"name": "r²SCAN, with Bader's analysis of the density", "program": "our DFT code", "known_error": "In our tests on over 100 crystals, our DFT code's and VASP's mean charges of an element differed by 0.01 e in the median, and by about 0.3 e at most, in perchlorates, where our DFT code's match a calculation with all the electrons."}, "notes": ["Sites are numbered by element in the order of the structure's list, and are given only where an element's atoms differ by 0.05 e or more.", "A Bader charge is not an oxidation state: in a salt it's usually smaller, and in an alloy it also counts how the atoms share the space.", "Our own script averages the atoms' charges, and gives any maximum of the density on a bond between two like atoms of a non-metal or metalloid to those atoms.", "Electrons between the atoms, as in an electride, count as an atom's unless the density has a maximum there.", "The values leave out spin–orbit coupling."], "values": {"mean_charges_e": {"Hf": 2.24, "Zr": 2.27, "N": -1.87}, "charges_of_unlike_sites_e": {"Hf1": 2.26, "Hf2": 2.21, "N1": -1.95, "N2": -1.77, "N3": -1.92, "N4": -1.83}, "mean_basin_volumes_Å3": {"Hf": 10.7, "Zr": 11.3, "N": 12.8}}, "structure": {"cell": {"a": 3.119, "b": 10.516, "c": 15.991}, "sites": [["Hf", "8f", 0, 0.1032, 0.1384], ["Hf", "8f", 0, 0.366, 0.0463], ["Zr", "4c", 0, 0.8549, 0.25], ["N", "4a", 0, 0, 0], ["N", "4c", 0, 0.2056, 0.25], ["N", "8f", 0, 0.2707, 0.5851], ["N", "8f", 0, 0.4599, 0.1655]], "relaxed_in": "r²SCAN", "starting_structure": "a calculated one from the Alexandria database"}, "ground_state": {"method": "r²SCAN", "program": "our DFT code", "energy_above_hull_meV_per_atom": 24, "magnetic_order": "none"}, "run_times": {"this_property": ["Our DFT code, r²SCAN single point with Bader charges (22 atoms, 384 k-points): 31 s on 16 vCPUs (AMD EPYC)."]}}